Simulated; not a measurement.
{"material": "amorphous Zn₇₉In₁₂Ga₉ oxide", "family": "amorphous oxide semiconductors", "design": {"base": "Zn", "second": "Ga", "second_percent": 9, "third": "In", "third_percent": 12, "fourth": null, "fourth_percent": 0}, "nominal_atomic_percent": {"Ga": 4.28, "In": 5.7, "O": 52.49, "Zn": 37.53}, "method": "One cell of this glass, which learned potentials quenched from the melt and DFT then relaxed. One cell's values scatter about the glass's. Springs kept the hot anions from pairing. So fast a quench leaves more disorder than a real glass has, and the composition may really crystallise or unmix. VASP then calculated the cells in r²SCAN+rVV10 at one k-point, without spin. A cell counts as relaxed if no force is over 0.15 eV/Å. A learned potential proposes how the ions follow a strain or a field, and directions in which it slides are pinned. That can leave one cell's modulus a fifth too high. The moduli are Voigt's averages, an upper bound. Neighbours are counted within 1.32 times the cation's usual distance to its three nearest anions, and their means are over the cations. The mean bond length averages each kind of bond's median. The formation energy is from the elements' crystals and molecules, whose runs had their own cutoff and k-meshes, with no correction. The electrons' responses are plain r²SCAN's. ε∞ is from our DFT code, by perturbation theory on a 3×3×3 mesh, with the cells as VASP had relaxed them. The ions' part of κ is VASP's, with Born charges from a finite field at one k-point. The spectrum is VASP's, of independent electrons on a 3×3×3 mesh, with the empty bands raised by HSE06's shift. Tauc's line is fitted where α is 30,000 to 200,000 per cm, and no gap is given where it ends well below the cells' lowest transitions. The index is at 633 nm, from our DFT code's ε∞, with that spectrum's dispersion.", "check_against_measurements": {"summary": "Against measurements on dense films and bulk glasses of oxides and oxynitrides, this method's mean error, and its root-mean-square error in a change, were: density 1% low and 5% (45 cases); Young's modulus 18% low and 21% (29 cases); index 1% high and 3% (34 cases); dielectric constant κ 3% low and 37% (76 cases); Tauc gap 13% low and 23% (31 cases, and 1 with no value). Over amorphous materials of all sorts, they were 1% high and 2% for 50 bond lengths, and 1% high and 13% for 53 coordination numbers. No formation energy or thermal conductivity was compared. Those cases had ε∞ from VASP's finite field at one k-point, so the index and κ with our DFT code's ε∞ haven't been compared with measurements.", "properties": {"density": {"bar": "met", "least_change_taken_as_resolved": "12%"}, "Young's modulus": {"bar": "missed, with an error in a change of 21% (23% among films), against a bar of 11% and 64% for predicting no change", "least_change_taken_as_resolved": "26%"}, "refractive index": {"bar": "missed, with an error in a change of 4.1% among films, against a bar of 3.5% and 19% for predicting no change", "least_change_taken_as_resolved": "7%"}, "dielectric constant κ": {"bar": "missed, with an error in a change of 37% (45% among films), against a bar of 15% and 90% for predicting no change", "least_change_taken_as_resolved": "57%"}, "mean bond length": {"bar": "missed, with an error in a change of 2.7% among films, against a bar of 2% and 22% for predicting no change", "least_change_taken_as_resolved": "4%"}, "mean coordination number": {"bar": "missed, with an error in a change of 13% (15% among films), against a bar of 10% and 69% for predicting no change", "least_change_taken_as_resolved": "17%"}}}, "atoms_in_the_cell": {"Ga": 4, "In": 6, "O": 53, "Zn": 38}, "density_g_per_cm3": 5.808, "youngs_modulus_gpa": 94.507, "mean_coordination": 4.292, "mean_bond_length_angstrom": 1.998, "formation_energy_ev_per_atom": -1.613, "static_dielectric_constant": 13.33, "refractive_index": 2.163, "bulk_modulus_gpa": 114.011, "shear_modulus_gpa": 34.698, "electronic_dielectric_constant": 4.353, "hse06_gap_between_levels_at_gamma_ev": 2.426, "failures": [], "structure_from_the_learned_potential": {"cubic_cell_side_angstrom": 10.751, "positions_angstrom": {"Ga": [[1.331, 9.736, 9.352], [0.675, 9.242, 6.293], [7.287, 2.382, 5.443], [5.579, 7.966, 4.347]], "In": [[10.59, 3.664, 4.393], [10.53, 6.102, 2.398], [9.214, 10.329, 0.356], [8.291, 1.506, 2.782], [1.943, 6.644, 9.983], [4.056, 8.948, 7.149]], "O": [[1.64, 2.574, 4.771], [8.116, 9.931, 9.275], [0.306, 9.343, 0.06], [6.861, 0.968, 4.263], [8.197, 8.236, 0.758], [5.082, 10.158, 8.629], [0.39, 7.93, 3.166], [8.075, 5.403, 10.645], [6.119, 1.736, 6.736], [2.259, 9.779, 2.943], [3.276, 4.82, 5.906], [2.148, 8.188, 6.034], [3.552, 5.324, 10.084], [3.647, 2.75, 7.999], [8.85, 7.11, 8.394], [7.37, 0.286, 1.229], [8.411, 0.033, 6.765], [3.291, 0.111, 6.582], [5.359, 8.755, 2.654], [5.514, 7.618, 10.295], [6.641, 4.006, 4.899], [3.784, 7.079, 3.898], [6.886, 2.923, 1.879], [2.647, 8.509, 9.011], [8.502, 5.784, 2.684], [0.446, 10.674, 5.125], [6.373, 6.577, 5.154], [6.044, 4.91, 8.034], [2.172, 0.626, 9.581], [9.738, 3.138, 2.303], [9.107, 2.265, 4.973], [0.205, 9.963, 7.93], [9.897, 8.258, 5.988], [5.624, 5.72, 1.849], [4.294, 6.918, 7.373], [4.437, 10.697, 0.746], [1.604, 1.687, 1.852], [2.894, 7.787, 0.824], [3.91, 4.033, 2.866], [6.681, 1.951, 9.458], [9.698, 10.628, 2.535], [0.975, 5.952, 8.042], [1.155, 4.932, 3.327], [7.746, 8.781, 3.912], [9.004, 3.847, 8.303], [3.862, 1.012, 3.917], [4.229, 2.687, 0.21], [1.067, 3.484, 10.003], [0.226, 6.428, 0.391], [9.667, 5.276, 5.404], [5.478, 9.387, 5.569], [0.581, 2.448, 7.279], [9.882, 1.494, 10.361]], "Zn": [[0.111, 4.197, 8.346], [5.618, 3.04, 8.179], [4.142, 10.325, 2.635], [10.057, 1.154, 6.339], [2.396, 3.146, 6.519], [9.048, 9.107, 7.728], [6.951, 8.651, 9.88], [6.86, 0.376, 8.182], [0.255, 2.742, 0.882], [5.916, 1.532, 0.518], [2.25, 0.691, 5.091], [9.361, 6.953, 10.279], [7.832, 5.324, 8.653], [4.397, 4.459, 0.974], [0.748, 0.268, 2.939], [10.001, 6.464, 6.865], [0.615, 1.701, 9.051], [3.745, 0.842, 8.34], [4.327, 7.169, 1.912], [2.826, 2.533, 3.152], [2.484, 6.338, 6.857], [2.962, 3.507, 9.634], [5.028, 0.649, 5.408], [7.143, 9.366, 2.171], [5.25, 5.424, 6.225], [9.625, 8.791, 3.975], [7.44, 10.075, 5.284], [5.839, 4.035, 3.15], [2.216, 8.177, 4.068], [1.34, 8.686, 1.545], [7.933, 5.617, 4.612], [8.273, 4.194, 1.392], [2.973, 1.194, 0.576], [4.994, 6.225, 9.067], [2.957, 5.277, 4.025], [7.191, 6.602, 1.25], [4.183, 9.107, 10.371], [8.487, 2.483, 9.472]]}}, "structure_relaxed_by_dft": {"cubic_cell_side_angstrom": 10.713, "positions_angstrom": {"Ga": [[1.328, 9.702, 9.316], [0.677, 9.219, 6.267], [7.259, 2.374, 5.436], [5.589, 7.938, 4.334]], "In": [[10.563, 3.645, 4.366], [10.479, 6.079, 2.396], [9.18, 10.288, 0.352], [8.26, 1.495, 2.778], [1.934, 6.616, 9.948], [4.043, 8.907, 7.127]], "O": [[1.628, 2.549, 4.744], [8.096, 9.901, 9.232], [0.298, 9.303, 0.057], [6.827, 0.958, 4.246], [8.186, 8.213, 0.744], [5.079, 10.1, 8.61], [0.389, 7.893, 3.167], [8.062, 5.369, 10.595], [6.088, 1.728, 6.73], [2.251, 9.749, 2.94], [3.265, 4.786, 5.881], [2.144, 8.154, 6.019], [3.533, 5.299, 10.05], [3.629, 2.736, 7.968], [8.807, 7.092, 8.355], [7.349, 0.282, 1.218], [8.383, 0.055, 6.735], [3.266, 0.102, 6.581], [5.338, 8.715, 2.634], [5.505, 7.572, 10.283], [6.607, 4.004, 4.907], [3.786, 7.05, 3.895], [6.844, 2.899, 1.888], [2.641, 8.471, 8.971], [8.458, 5.758, 2.672], [0.437, 10.639, 5.08], [6.381, 6.568, 5.182], [6.025, 4.886, 8.004], [2.166, 0.629, 9.558], [9.695, 3.121, 2.299], [9.074, 2.26, 4.938], [0.199, 9.964, 7.897], [9.849, 8.244, 5.961], [5.618, 5.692, 1.851], [4.281, 6.884, 7.351], [4.427, 10.654, 0.746], [1.587, 1.688, 1.845], [2.878, 7.752, 0.823], [3.902, 4.025, 2.845], [6.654, 1.945, 9.438], [9.661, 10.565, 2.54], [0.962, 5.948, 8.015], [1.161, 4.902, 3.284], [7.708, 8.735, 3.896], [8.958, 3.821, 8.224], [3.857, 1.02, 3.903], [4.204, 2.672, 0.199], [1.037, 3.495, 9.963], [0.229, 6.41, 0.396], [9.666, 5.26, 5.372], [5.458, 9.364, 5.559], [0.582, 2.438, 7.247], [9.845, 1.488, 10.333]], "Zn": [[0.101, 4.188, 8.294], [5.587, 3.031, 8.178], [4.134, 10.286, 2.637], [10.026, 1.157, 6.311], [2.388, 3.121, 6.491], [9.005, 9.079, 7.686], [6.923, 8.62, 9.828], [6.842, 0.382, 8.154], [0.248, 2.76, 0.877], [5.886, 1.514, 0.525], [2.254, 0.676, 5.071], [9.34, 6.935, 10.234], [7.807, 5.311, 8.605], [4.392, 4.442, 0.959], [0.746, 0.292, 2.944], [9.979, 6.458, 6.828], [0.604, 1.691, 9.017], [3.752, 0.837, 8.335], [4.313, 7.133, 1.902], [2.818, 2.537, 3.134], [2.476, 6.304, 6.825], [2.929, 3.49, 9.595], [5.004, 0.659, 5.404], [7.108, 9.329, 2.153], [5.237, 5.383, 6.195], [9.597, 8.813, 3.945], [7.411, 10.034, 5.269], [5.821, 4.034, 3.149], [2.209, 8.141, 4.054], [1.326, 8.653, 1.547], [7.916, 5.603, 4.604], [8.219, 4.168, 1.381], [2.958, 1.182, 0.587], [4.983, 6.194, 9.04], [2.948, 5.264, 4.004], [7.165, 6.585, 1.227], [4.163, 9.06, 10.346], [8.456, 2.495, 9.45]]}}, "run_times": ["r²SCAN response to a field in our DFT code, 4 runs (99 to 101 atoms): 27 to 30 s each on one H100."]}